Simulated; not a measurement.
{"formula": "C18H14CuN8O8S2", "space_group": "P-1", "property": "band gap", "method": {"name": "HSE06, without phonons or spin–orbit coupling", "program": "dft", "known_error": "In our tests on nine magnetic oxides of copper, HSE06's gap was always wider than the measured one, by 1.4 eV on average."}, "notes": ["Excitations within a partly filled d shell can absorb light far below this gap.", "Coordinates of k are in the reciprocal axes of the conventional cell.", "The remaining notes are on the crystal's structure and ground state.", "r²SCAN binds monovalent Cu in oxides too weakly against divalent Cu and the metal, by about 0.1 eV for each Cu atom in our test against measurement. So it makes Cu₂O unstable against CuO and Cu, though the real one is stable.", "r²SCAN+rVV10 can choose the wrong magnetic order, or give one to a crystal that really has none."], "caution": "The crystal's structure or ground state is in some doubt; see the notes after the results.", "structure": {"cell": {"a": 6.318, "b": 7.949, "c": 10.889, "alpha": 72.01, "beta": 85.49, "gamma": 83.35}, "sites": [["Cu", "1a", 0, 0, 0], ["C", "2i", 0.0832, 0.4719, 0.6945], ["C", "2i", 0.1067, 0.453, 0.354], ["C", "2i", 0.1079, 0.748, 0.5151], ["C", "2i", 0.1892, 0.3043, 0.0324], ["C", "2i", 0.3344, 0.0159, 0.7286], ["C", "2i", 0.3329, 0.3733, 0.09], ["C", "2i", 0.3488, 0.829, 0.1391], ["C", "2i", 0.3529, 0.0232, 0.1247], ["C", "2i", 0.4959, 0.0949, 0.1813], ["O", "2i", 0.1463, 0.0187, 0.7735], ["O", "2i", 0.1931, 0.7938, 0.0848], ["O", "2i", 0.3987, 0.0866, 0.6137], ["O", "2i", 0.489, 0.7194, 0.1976], ["N", "2i", 0.0918, 0.2968, 0.4537], ["N", "2i", 0.1587, 0.8901, 0.4206], ["N", "2i", 0.2018, 0.1308, 0.0509], ["N", "2i", 0.4854, 0.27, 0.163], ["H", "2i", 0.0509, 0.9434, 0.3495], ["H", "2i", 0.0653, 0.3853, 0.9714], ["H", "2i", 0.1186, 0.3479, 0.7684], ["H", "2i", 0.2181, 0.2212, 0.5082], ["H", "2i", 0.2605, 0.5025, 0.3227], ["H", "2i", 0.3177, 0.9094, 0.4033], ["H", "2i", 0.3228, 0.5148, 0.0777], ["S", "2i", 0.2877, 0.5964, 0.6136]], "relaxed_in": "r²SCAN+rVV10", "starting_structure": "a measured one from the Crystallography Open Database"}, "values": {"band_gap_eV": 2.75, "gap_type": "direct", "valence_top_at": "zone-boundary point k = (0.5, 0, 0.5)", "conduction_bottom_at": "zone-boundary point k = (0.5, 0, 0.5)", "least_direct_gap_eV": 2.75, "sizes_of_the_largest_moments_within_atomic_spheres_μB": {"Cu": 0.74}}, "ground_state": {"method": "r²SCAN+rVV10", "program": "dft", "energy_above_hull_meV_per_atom": 223, "band_gap_eV": 1.66, "magnetic_order": "ferromagnetic", "kind_of_order_is_decided_in_this_method": false}, "notes_on_the_results": {"notes": ["Both edges belong to the majority spin.", "The remaining notes are on the crystal's structure and ground state.", "The magnetic order is undecided, since the lowest states are too close to rank with confidence."]}, "run_times": {"this_property": ["HSE06 single point with band energies (51 atoms, 18 k-points, bands at 7 k-points, spin-polarised): 98 s on 32 vCPUs (Intel Xeon)."]}}